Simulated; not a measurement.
{"formula": "CoNi2Cu", "space_group": "Pmmm", "property": "relaxed structure and formation energy", "method": {"name": "r²SCAN", "program": "dft", "known_error": "On magnetic metals in our tests, it missed measured formation enthalpies by 0.08 eV per atom and volumes by 2% on average. Its competing phases and elements may have used any of our builds. Put on one zero, their energies agreed within 0.13 meV per atom in nine of ten, but about one magnetic run in fifty ended in another state."}, "notes": ["A learned potential took the relaxation's first steps, and DFT finished it. No distortion of lower symmetry was looked for, except any that an order of spins or orbitals brings, so the crystal may be unstable against one.", "The hull is built from a list of measured and predicted phases of these elements, in the same method. Most of those were relaxed by a learned potential and then loosely by DFT, which in a few left the potential's cell as it was.", "In our tests the cohesive energies of 22 transition metals missed by 0.4 eV per atom on average, and a compound carries its elements' errors in proportion.", "The states at the Fermi level are averaged over about 0.1 eV.", "The formation energy is relative to ferromagnetic fcc Co (lower in r²SCAN than its usual form), ferromagnetic fcc Ni and fcc Cu.", "r²SCAN puts the magnetic metals Cr, Fe and Co too low in energy beside many of their compounds, so one that has been made can seem unstable, most of all where that element is among its competing phases. In our tests, the formation energies of CoSb, Co₂P, Zr₂Co, HfCo₂, FeGe, FeSi and Cr₃Si lay about 0.1 to 0.2 eV per atom above measured ones, but those of Pt's alloys with Cr or Fe (CrPt₃, FePt, FePt₃ and Fe₃Pt) lay about as far below.", "r²SCAN can give a metal moments that are too large, or that the real one lacks, and can choose the wrong order."], "caution": "Some of these results are doubtful; see the notes after them.", "values": {"formation_energy_eV_per_atom": 0.043, "energy_above_hull_meV_per_atom": 55, "cohesive_energy_eV_per_atom": 4.44, "band_gap_eV": 0.0, "states_at_fermi_level_per_eV_per_atom": 0.7, "unenhanced_sommerfeld_coefficient_mJ_per_K2_per_mol_of_atoms": 1.66, "density_g_per_cm3": 9.22, "volume_Å3_per_atom": 10.8, "magnetic_order": "ferromagnetic", "kind_of_order_is_decided_in_this_method": true, "net_moment_μB_per_formula_unit": 3.21, "dimensions_of_bonding": 3, "is_polar": false, "nearest_neighbours_Å": {"Ni–Ni": 2.45, "Co–Ni": 2.46, "Cu–Cu": 2.48}, "neighbours": {"Co": "8 Ni at 2.46 Å, 2 Co at 2.48 Å and 2 Cu at 2.50 Å [cuboctahedron]", "Ni": "4 Ni (1 at 2.45, 2 at 2.48 and 1 at 2.55 Å), 4 Co at 2.46 Å and 4 Cu at 2.49 Å [cuboctahedron]", "Cu": "2 Cu at 2.48 Å, 8 Ni at 2.49 Å and 2 Co at 2.50 Å [cuboctahedron]"}, "lowest_mixture_of_other_formulas": [{"formula": "CoNi", "space_group": "Pmma", "share_of_atoms": 0.429, "formation_energy_eV_per_atom": -0.024, "structure_is_from": "our own calculations"}, {"formula": "CoNi8", "space_group": "I4/mmm", "share_of_atoms": 0.321, "formation_energy_eV_per_atom": -0.007, "structure_is_from": "Alexandria"}, {"formula": "Cu", "share_of_atoms": 0.25}], "energy_above_that_mixture_meV_per_atom": 55}, "structure": {"cell": {"a": 2.482, "b": 3.48, "c": 5.001}, "sites": [["Co", "1a", 0, 0, 0], ["Ni", "2t", 0.5, 0.5, 0.2449], ["Cu", "1c", 0, 0, 0.5]], "relaxed_in": "r²SCAN", "before_relaxation": {"source": "a calculated one from the Alexandria database", "space_group": "Pmmm", "cell": {"a": 2.513, "b": 3.513, "c": 5.034}, "sites": [["Co", "1a", 0, 0, 0], ["Ni", "2t", 0.5, 0.5, 0.2441], ["Cu", "1c", 0, 0, 0.5]]}}, "notes_on_the_results": {"notes": ["Another structure of this formula, one from Alexandria in space group R-3m, lies 17 meV per atom below the crystal. That structure has a formation energy of 0.026 eV per atom and 10.8 Å³ per atom, and is listed with 4 atoms in its primitive cell. On its own mesh of k-points, that structure's gap is zero in r²SCAN."]}, "run_times": {"relaxation_and_ground_state": ["The learned potential PET-OMat, first guess at the structure, which DFT may not use (4 atoms): 17 s on 4 vCPUs (Intel Xeon).", "r²SCAN single point, 16 runs: from 6 s (4 atoms, 210 k-points, spin-polarised) to 33 s (8 atoms, 360 k-points, spin-polarised, light settings) on 4 vCPUs (Intel Xeon), summing to 4.7 min.", "r²SCAN single point, 4 runs (spin-polarised): from 10 s (16 atoms, 180 k-points, light settings) to 38 s (16 atoms, 528 k-points) on 16 vCPUs (Intel Xeon), summing to 97 s.", "r²SCAN relaxation, 7 runs (spin-polarised): from 9 s (4 atoms, 880 k-points, 6 steps) to 68 s (16 atoms, 528 k-points, 5 steps) on 16 vCPUs (Intel Xeon), summing to 4.0 min.", "r²SCAN single point with band energies (4 atoms, 4,788 k-points, bands at 767 k-points, spin-polarised): 34 s on 16 vCPUs (Intel Xeon).", "Together these used 2.0 vCPU-hours."]}}